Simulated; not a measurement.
{"formula": "Ba2SrMoO6", "space_group": "Fm-3m", "property": "spin–orbit splittings at the band edges", "method": {"name": "r²SCAN with spin–orbit coupling", "program": "dft", "known_error": "In our tests on 11 semiconductors with no atom heavier than tellurium, r²SCAN's split-off energies were typically 5% under the measured ones (in Carrier and Wei, arXiv:cond-mat/0403409), while its gaps are usually too narrow, and its spin splittings have had only one test against measurement (Sakano et al., arXiv:1205.3005)."}, "notes": ["The bands, and so the gap, were made self-consistent with spin–orbit coupling, with no atom moved.", "The crystal has an inversion, which with time reversal keeps every level twofold, so no band's spins are split.", "The remaining notes are on the crystal's structure and ground state.", "The gap in r²SCAN is typically 20 to 30% too narrow, by our tests."], "values": {"r²SCAN_gap_without_the_coupling_eV": 2.52, "r²SCAN_gap_with_the_coupling_eV": 2.51, "valence_top_at": "Γ", "conduction_bottom_at": "X", "valence_split_off_energy_eV": 0.018, "valence_spin_splitting_meV": 0, "valence_spin_splitting_coefficient_α_eV_Å": 0, "conduction_spin_splitting_meV": 0, "conduction_spin_splitting_coefficient_α_eV_Å": 0}, "structure": {"cell": {"a": 8.596}, "sites": [["Ba", "8c", 0.25, 0.25, 0.25], ["Sr", "4a", 0, 0, 0], ["Mo", "4b", 0.5, 0.5, 0.5], ["O", "24e", 0.277, 0, 0]], "relaxed_in": "r²SCAN", "starting_structure": "a calculated one from the Open Quantum Materials Database"}, "ground_state": {"method": "r²SCAN", "program": "dft", "energy_above_hull_meV_per_atom": 24, "magnetic_order": "none"}, "notes_on_the_results": {"notes": ["Without the coupling, the valence edge at Γ is a threefold level. With it, the edge there is fourfold, counting spins, and a twofold level lies 18 meV lower, which is the split-off energy.", "Without the coupling, the conduction edge isn't a threefold level that lies clear of the other bands, so it gets no split-off energy.", "The remaining notes are on the crystal's structure and ground state.", "The crystal lies 24 meV per atom above another structure of this formula, one from Alexandria in space group P2_1/c."]}, "run_times": {"this_property": ["r²SCAN+SOC single point with band energies (10 atoms, 4×4×4 k-mesh, with a search for the band edges over many further k-points): 7 s on 16 vCPUs (AMD EPYC)."]}}